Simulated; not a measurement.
{"formula": "Ta2O5", "space_group": "Pmmn", "property": "Seebeck coefficient against doping and temperature", "of": {"carriers": "electrons"}, "method": {"name": "Boltzmann equation at a constant relaxation time, on HSE06's bands with spin–orbit coupling, as our own script fitted them to its levels and r²SCAN's", "program": "The DFT code and BoltzTraP2 26.3.1", "known_error": "In our only tests with gaps over 1 eV in r²SCAN, on three oxides and TiCoSb, whose gaps reach 2.2 eV, it fell short of all 14 measured coefficients, typically by a third. Our checks add no k-points between the lines that a note describes, so a value can occasionally be off by several times what they show, above all where many bands cross near an edge, as in a supercell."}, "notes": ["Each mass is that of one parabolic band with as many electrons and the same conductivity or Seebeck coefficient.", "While one sign of carrier conducts, the coefficient depends on how the relaxation time changes with energy, and not on its length. The second set of values has scattering in proportion to the density of states, which in doped crystals missed measurements by more, nearly always falling short, and sometimes had the wrong sign.", "The highest power factor is sought among the dopings of 10¹⁷ to 10²¹ per cm³ that give the coefficient the carriers' own sign, and leave the Fermi level within 0.5 eV of the gap.", "Doping only moves the Fermi level in the static crystal's bands, which is crude at 10²¹ per cm³. Phonon drag and polarons are left out, and whether the crystal can be so doped or so heated isn't calculated.", "The remaining notes are on the crystal's structure and ground state.", "The gap in r²SCAN is typically 20 to 30% too narrow, by our tests."], "caution": "Some of these results are doubtful; see the notes after them.", "values": {"net_doping_per_cm3": [1e+18, 1e+19, 1e+20, 1e+21], "seebeck_coefficient_microvolt_per_K": {"300 K": [-514, -318, -142, -43], "600 K": [-617, -419, -230, -88], "900 K": [-679, -481, -288, -124]}, "seebeck_coefficient_with_scattering_by_density_of_states_microvolt_per_K": {"300 K": [-453, -260, -90, -25], "600 K": [-547, -350, -164, -46], "900 K": [-607, -410, -218, -74]}, "seebeck_coefficient_by_axis_microvolt_per_K": {"a": {"300 K": [-502, -305, -123, -19], "600 K": [-581, -383, -190, -51], "900 K": [-632, -434, -240, -85]}, "b": {"300 K": [null, null, -289, -36], "600 K": [-716, -517, -315, -83], "900 K": [-728, -530, -327, -112]}, "c": {"300 K": [-521, -326, -151, -49], "600 K": [-631, -433, -244, -97], "900 K": [-694, -496, -303, -134]}}, "conductivity_over_relaxation_time_1e18_per_ohm_m_s": {"300 K": [0.055, 0.55, 5.3, 40], "600 K": [0.05, 0.49, 4.8, 39], "900 K": [0.045, 0.45, 4.4, 38]}, "conductivity_over_relaxation_time_by_axis_1e18_per_ohm_m_s": {"a": {"300 K": [0.066, 0.65, 5.9, 22], "600 K": [0.049, 0.48, 4.4, 21], "900 K": [0.036, 0.36, 3.3, 20]}, "b": {"300 K": [null, null, 0.23, 7.5], "600 K": [0.0041, 0.041, 0.47, 6.7], "900 K": [0.0052, 0.052, 0.55, 6.0]}, "c": {"300 K": [0.098, 0.98, 9.8, 90], "600 K": [0.096, 0.96, 9.5, 90], "900 K": [0.093, 0.93, 9.2, 88]}}, "fermi_level_above_the_conduction_band_bottom_eV": {"300 K": [-0.09, -0.02, 0.06, 0.25], "600 K": [-0.24, -0.11, 0.02, 0.23], "900 K": [-0.41, -0.23, -0.04, 0.21]}, "conductivity_mass_in_electron_masses": {"300 K": [0.51, 0.51, 0.53, 0.71], "600 K": [0.57, 0.57, 0.59, 0.72], "900 K": [0.63, 0.63, 0.65, 0.74]}, "seebeck_mass_in_electron_masses": {"300 K": [1.2, 1.2, 1.2, 1.4], "600 K": [1.3, 1.3, 1.3, 1.6], "900 K": [1.4, 1.4, 1.4, 1.6]}, "highest_power_factor_over_relaxation_time_1e10_W_per_m_K2_s": {"300 K": 11, "600 K": 32, "900 K": 59}, "doping_at_that_power_factor_per_cm3": {"300 K": 2e+20, "600 K": 4e+20, "900 K": 9e+20}, "seebeck_coefficient_at_that_power_factor_microvolt_per_K": {"300 K": -104, "600 K": -129, "900 K": -131}, "gap_of_these_bands_eV": 3.85}, "structure": {"origin_choice": 2, "cell": {"a": 3.837, "b": 13.004, "c": 3.876}, "sites": [["Ta", "4e", 0.25, 0.1041, 0.0299], ["O", "2a", 0.25, 0.25, 0.0062], ["O", "4e", 0.25, 0.1008, 0.5095], ["O", "4e", 0.25, 0.5649, 0.9973]], "relaxed_in": "r²SCAN", "starting_structure": "a calculated one from the Materials Project"}, "ground_state": {"method": "r²SCAN", "program": "dft", "energy_above_hull_meV_per_atom": 14, "magnetic_order": "none"}, "notes_on_the_results": {"notes": ["The bands are r²SCAN's, corrected by a fit to HSE06's own levels at 42 k-points. Near the edges the fit misses a point that is left out of it by about 2 meV, on average.", "The bands have a gap of 3.85 eV, against a gap of 2.85 eV in r²SCAN with spin–orbit coupling.", "The sums count the calculated bands' states within 1.2 eV of the band edges, with BoltzTraP2's limit on the Fermi function's argument (fd._FD_XMAX) set to 60. For the second set, our script finds the mean squared velocity at each energy in bins of 0.005 meV, on up to eight randomly shifted k-meshes.", "BoltzTraP2 interpolated the bands from 927 k-points that symmetry leaves distinct, and misses further points near the edges by about 1 meV. The crystal's lattice planes lie up to 13.0 Å apart, so each k-point near a band edge was put on a line of 16 across the zone, at right angles to those planes. As a check, the sums were repeated with lines of half as many, and with a Fourier series that is smoother from one line to the next, each time with other random shifts. That changes the given tables of Seebeck coefficients and conductivities by 1% or less, with a coefficient's size taken as at least 86 μV/K and at most 500. The values along an axis are null wherever it conducts under 2% as well as the best, since the fit's errors of a few meV can exceed the bands' own dispersion along it.", "The values without an axis are for grains of all orientations side by side. It can conduct under 5% as well along b as it does at best, so the coefficient there is of little use.", "The remaining notes are on the crystal's structure and ground state.", "The crystal lies 14 meV per atom above another structure of this formula, one built by analogy with a form of Nb₂O₅, in space group C2/c."]}, "run_times": {"this_property": ["r²SCAN+SOC single point with band energies, 11 runs (14 atoms, 50 k-points): from 14 s (bands at 48 k-points) to 3.0 min (bands at 113 k-points) on 16 vCPUs, summing to 8.8 min.", "Gaussian-process model of a hybrid's correction to the bands, 3 runs: 1 to 2 s each on 4 vCPUs (AMD EPYC), summing to 5 s.", "HSE06+SOC single point with band energies, 2 runs (14 atoms, 18 k-points, light settings): 2.6 min (bands at 15 k-points) and 3.3 min (bands at 19 k-points) on 16 vCPUs (AMD EPYC).", "BoltzTraP2, band interpolation and Boltzmann transport, 3 runs (14 atoms, 16 bands): from 37 s (497 irreducible k-points) to 67 s (927 irreducible k-points) on 4 vCPUs (Intel Xeon), summing to 2.7 min.", "Together these used 4.1 vCPU-hours."]}}